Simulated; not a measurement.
{"formula": "La4AgSn8", "space_group": "Pmm2", "property": "orbital make-up of the electronic states", "method": {"name": "r²SCAN, with Löwdin's projections of the states", "program": "our DFT code", "known_error": "In our tests on 61 crystals, our DFT code and VASP agreed within 0.05 eV on a centre and 1 point on a share nine times in ten, but another choice of orbitals often changes a share by 10 to 60% of itself, and typically moves a centre by 0.1 eV, or by 0.3 for an early metal's d and 0.7 for a metal's p."}, "notes": ["Our DFT code projects the states on free atoms' orbitals, made orthogonal by Löwdin's method, and our own script averages over energy, so counts and shares are approximate.", "A shell's centre is the mean energy of the middle 80% of its filled states, over all its element's atoms, and its marks are the means around their 10% and 90% points. Its count includes its share of the bonds, so a formally empty shell has one too.", "Energies are from the Fermi level, and states are counted down to −12 eV, or −17 for La 5d, Sn 5s and Sn 5p. A shell may have gaps between its marks, so its centre is a mean and needn't be a level. Weight in a distant band can pull a mark far out, and the centre too.", "Densities of states are of both spins, and are converged to about 5%, except beside narrow peaks and in dips. Those at the Fermi level are averaged over about 0.1 eV, so beside a steep edge they take in its tail.", "The rest of the states lies in shells that aren't named, such as most elements' outer s, or in no orbital, as between the atoms. Most metals' empty p shells aren't projected on, so their neighbours' counts and shares take in part of that weight.", "The d shell of La is wide enough to take in part of the neighbours' states, so its weight in the filled states and at the Fermi level can be too high.", "The f shell of La is empty in the free atom, so its count is mixed in from other states, and its weight in the filled states and at the Fermi level depends much on the projection.", "These states are calculated without spin–orbit coupling, which would split Sn 5p."], "structure": {"cell": {"a": 4.458, "b": 4.558, "c": 18.633}, "sites": [["La", "1a", 0, 0, 0], ["La", "1b", 0, 0.5, 0.485], ["La", "1c", 0.5, 0, 0.2046], ["La", "1d", 0.5, 0.5, 0.6964], ["Ag", "1a", 0, 0, 0.7711], ["Sn", "1a", 0, 0, 0.3485], ["Sn", "1a", 0, 0, 0.6278], ["Sn", "1b", 0, 0.5, 0.1555], ["Sn", "1b", 0, 0.5, 0.8614], ["Sn", "1c", 0.5, 0, 0.5301], ["Sn", "1c", 0.5, 0, 0.8614], ["Sn", "1d", 0.5, 0.5, 0.0547], ["Sn", "1d", 0.5, 0.5, 0.3411]], "relaxed_in": "r²SCAN", "starting_structure": "a calculated one from the Alexandria database"}, "values": {"filled_shells": {"La 5d": {"electrons_per_atom": 2.2, "centre_eV": -1.89, "lower_mark_eV": -6.7, "upper_mark_eV": -0.3}, "La 4f": {"electrons_per_atom": 0.1, "centre_eV": -1.32, "lower_mark_eV": -4.7, "upper_mark_eV": -0.2}, "Ag 4d": {"electrons_per_atom": 9.7, "centre_eV": -5.46, "lower_mark_eV": -6.4, "upper_mark_eV": -4.5}, "Sn 5s": {"electrons_per_atom": 1.4, "centre_eV": -7.01, "lower_mark_eV": -9.0, "upper_mark_eV": -3.3}, "Sn 5p": {"electrons_per_atom": 2.7, "centre_eV": -2.14, "lower_mark_eV": -6.3, "upper_mark_eV": -0.6}}, "states_at_the_fermi_level_per_eV_per_atom": 0.43, "mean_states_per_eV_per_atom_in_ranges_from_the_fermi_level": {"−1.5 to 0 eV": 0.75, "−0.3 to 0 eV": 0.46, "0 to 0.3 eV": 0.37, "0 to 1.5 eV": 0.48}, "shares_at_the_fermi_level_percent": {"Sn 5p": 45, "La 5d": 42, "La 4f": 5, "Sn 5s": 4, "Ag 4d": 2, "the rest": 3}, "states_at_the_fermi_level_per_eV_per_atom_of_its_element": {"La 5d": 0.59, "La 4f": 0.067, "Ag 4d": 0.093, "Sn 5s": 0.029, "Sn 5p": 0.31}}, "ground_state": {"method": "r²SCAN", "program": "our DFT code", "energy_above_hull_meV_per_atom": 24, "magnetic_order": "none"}, "notes_on_the_results": {"notes": ["Within 1.5 eV of the Fermi level the density of states, per eV and atom and averaged over about 0.1 eV, is highest (1.12) at the upper end of that range. Within 1.5 eV of the Fermi level it is lowest (0.30) at +0.30 eV."]}, "run_times": {"this_property": ["Our DFT code, r²SCAN single point with density of states (13 atoms, 192 k-points, 900-point k-mesh for the density of states): 2.0 min on 16 vCPUs (AMD EPYC)."]}}